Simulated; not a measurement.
{"formula": "Co2NiGa2", "space_group": "Cmcm", "property": "magnetocrystalline anisotropy and orbital moments", "method": {"name": "r²SCAN with spin–orbit coupling, in the projected form, by second variation, summed by tetrahedra", "program": "dft", "known_error": "On 20 ferromagnetic metals in our tests, given their measured structures and orders, it had the measured easy direction for 16 and the anisotropy constant within a factor of two for 10, but another order can reverse its sign. r²SCAN has no unique form for spins that can tilt. On 60 random magnets with small cells, in the DFT code but with smearing, older PAW data and coarser k-meshes, the spin–orbit part in its multicollinear form, which we trust less, differed from the projected form's by a median of 21%, and had the other sign for 6. In the projected form, second variation came within 10% of self-consistent runs for 56 of the 58 of those that had both."}, "notes": ["The anisotropy field is 2K/M, the magnetic hardness is √(K/μ₀M²), and the bound on the energy product is for a coercivity as large as that field.", "The anisotropy is for 0 K, and includes the dipolar energy. We haven't tested the orbital moments against measurements.", "An element's sites are numbered as they come in the structure.", "The remaining notes are on the crystal's structure and ground state.", "r²SCAN puts the magnetic metals Cr, Fe and Co too low in energy beside many of their compounds, so one that has been made can seem unstable, most of all where that element is among its competing phases.", "r²SCAN can give a metal moments that are too large, or that the real one lacks, and can choose the wrong order."], "values": {"anisotropy_constant_MJ_per_m3": 0.079, "anisotropy_energy_meV_per_magnetic_atom": 0.014, "easy_axis": "a", "hard_axis": "c", "direction_is_clear_of_the_k_point_error": true, "anisotropy_field_T": 0.38, "magnetic_hardness_parameter": 0.6, "bound_on_the_energy_product_kJ_per_m3": 55, "spin_magnetisation_T": 0.53, "orbital_moments_μB": {"spins along a": {"Co1": 0.03, "Co2": 0.072, "Ni": 0.012}, "spins along b": {"Co1": 0.028, "Co2": 0.074, "Ni": 0.005}}}, "structure": {"cell": {"a": 2.938, "b": 20.085, "c": 3.956}, "sites": [["Co", "4c", 0, 0.0518, 0.25], ["Co", "4c", 0, 0.2497, 0.25], ["Ni", "4c", 0, 0.8511, 0.25], ["Ga", "4c", 0, 0.4513, 0.25], ["Ga", "4c", 0, 0.6516, 0.25]], "relaxed_in": "r²SCAN", "starting_structure": "a calculated one from the Alexandria database"}, "ground_state": {"method": "r²SCAN", "program": "dft", "energy_above_hull_meV_per_atom": 54, "magnetic_order": "ferromagnetic"}, "notes_on_the_results": {"notes": ["Spin–orbit coupling is added to the collinear state by second variation. In r²SCAN the spin moments within atomic spheres are Co1 0.86, Co2 1.87, Ni 0.18 μB.", "The easiest direction is a. Spins along b cost 0.0145 meV per magnetic atom more, and along c, the hardest, 0.1072. The barrier between the first two is K = 0.079 MJ/m³, to within about 0.023 from the k-points and how they are summed.", "In meV per magnetic atom, the energy along b less that along a is made of −0.0133 from spin–orbit coupling in second variation with smearing, +0.0041 from removing the smearing and +0.0237 from the dipolar fields between the atoms (without a sample's shape). Half the change in each element's spin–orbit energy is Co +0.0036, Ni −0.0169, Ga −0.0015. That splits what two elements cause together equally between them, and would add up to the first part if second order were exact.", "Orbital moments are means over a site's atoms, projected on orthogonalised (Löwdin) atomic orbitals, in second variation, and positive where parallel to the atom's spin.", "The dipolar part is summed over the spin density of the run without spin–orbit coupling. It leaves out each atom's field on itself, taking an atom to be all the points that lie nearest to it. With touching spheres as the atoms, it would be +0.0230 meV per magnetic atom, in place of +0.0237.", "In its projected form, r²SCAN sees the spin density only along the direction that is being tested, so a tilt of the spins away from that direction has no exchange field.", "The finest k-mesh has 3,600 points. The directions' energies are summed on it by tetrahedra, which have no smearing but converge more slowly with the k-mesh. The density, the spin and orbital moments and the elements' shares have a Gaussian smearing of 0.1 eV. The PAW data and the cutoff, of 561 eV, are the defaults of the DFT code."]}, "run_times": {"this_property": ["r²SCAN single point (10 atoms, 450 k-points, spin-polarised): 54 s on 8 vCPUs (Intel Xeon).", "NumPy and SciPy, dipolar sum over the spin density: 8 s on 8 vCPUs (Intel Xeon).", "r²SCAN single point with force-theorem magnetic anisotropy, continued from the converged state (10 atoms, 450 k-points, 3,600-point k-mesh for the non-self-consistent bands, spin-polarised): 8.4 min on 8 vCPUs (Intel Xeon).", "Together these used 76 vCPU-minutes."]}}